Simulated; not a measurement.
{"property": "core-level binding energies and their shifts (XPS)", "surface": "β-Si₃N₄(0001) with 6.0 NH₂ and 6.0 NH per nm²", "species": "What this step leaves on the surface.", "step": "Co-reactant's ligand exchange, on β-Si₃N₄(0001) with 6.0 NH₂ and 6.0 NH per nm²: first SiH₂Cl₂ binds at N–H and loses Cl as HCl; and in this step N₂H₄ replaces the grafted group's Cl with NHNH₂, releasing HCl", "equation": "N–SiH₂Cl* + N₂H₄ → N–SiH₂(NHNH₂)* + HCl", "notation": "A star marks what is bound to the surface. The atoms before a grafted atom count the surface's hydrogens that its ligands have taken, and it may be bonded to more.", "molecules": ["SiH₂Cl₂, dichlorosilane (DCS)", "N₂H₄, hydrazine", "HCl, hydrogen chloride"], "structure_from": "r²SCAN+rVV10 in our DFT code relaxed it, after a search with a learned potential. In that functional the step's energy is +0.47 eV, where a negative one is downhill. That doesn't show that the step occurs, and the product may have lower forms.", "series": ["Core levels after a step on several surfaces: first SiH₂Cl₂ binds at X–H and loses Cl as HCl; and in this step N₂H₄ replaces the grafted group's Cl with NHNH₂, releasing HCl, changing the surface", "Core levels after a step on β-Si₃N₄(0001) with 6.0 NH₂ and 6.0 NH per nm²: first SiH₂L₂ binds at N–H and loses L as HL; and in this step N₂H₄ replaces the grafted group's L with NHNH₂, releasing HL, changing the ligand L", "Core levels after a step on β-Si₃N₄(0001) with 6.0 NH₂ and 6.0 NH per nm²: first a precursor of Si binds at N–H and loses Cl as HCl; and in this step N₂H₄ replaces the grafted group's Cl with NHNH₂, releasing HCl, changing the rest of the precursor", "Core levels after a step on β-Si₃N₄(0001) with 6.0 NH₂ and 6.0 NH per nm²: first SiH₂Cl₂ binds at N–H and loses Cl as HCl; and in this step HY replaces the grafted group's Cl with Y, releasing HCl, changing the molecule HY"], "slab": "The slab was cut from the bulk crystal, with five atomic planes. Its lowest layers are held at the bulk's places, and their cut bonds are capped with H. Its top was annealed with the learned potential PET-MAD-S 1.6, and r²SCAN+rVV10 then chose among several forms. Here its cell has 46 Si, 71 N and 49 H in all, on 1.50 nm², which makes 0.67 of the added species per nm². The crystal's own narrow channels run straight through the slab, to its held back.", "definition": "A binding energy is the energy that takes one electron out of that atom's core shell, with the other electrons relaxed and the nuclei held, as in the main line of an X-ray photoelectron spectrum (XPS). It counts from the clean face's vacuum level, with the substrate's own lines held where they are on the clean face, as spectra are aligned in practice. A measured spectrum counts from the sample's Fermi level, and so lies several eV lower, so it's the distances between the lines here, the substrate's included, that compare with one. A shift is this line less the other, so that a positive one is a higher binding energy. Its initial-state part is the change in the depth of the shell's Kohn–Sham level without a hole, and its final-state part is the rest, which is negative where the hole is better screened. Satellites, multiplets and vibrations are left out.", "method": "Plane-wave PAW DFT in VASP 6.6.1, in r²SCAN, HSE06 and PBEsol, all on that one structure, with a cutoff of 450 eV, real-space projectors, Gaussian smearing of 0.05 eV, the Γ point, and the Coulomb kernel cut off across the vacuum. The PAW files are Si_GW, N_GW and H. Each energy is the difference of two self-consistent total energies, with and without the hole (ΔSCF). The hole is spherical and has no spin, and the rest of the core is frozen. The runs have no spin. The electron leaves the slab. Our own classical correction turns the thin slab, with a hole in every cell, into a thick solid with one hole. It treats the hole as a charge in a layered dielectric (after Komsa and Pasquarello, Phys. Rev. Lett. 110, 095505, 2013), whose permittivity is the slab's own answer to a field in r²SCAN. With a hole the bands' fillings are held, with few or no empty bands, so VASP's warnings of too few bands and of their order are expected. The energy is minimised until a step gains under 3 meV, or for at most 16 steps (twice, if those still gain over 30), in PBEsol from the ground state's orbitals, and then in each other functional from the last one's. That aims at the state which grows out of the ground state, though where the hole pulls an empty level down, electrons can drift into it. Charges are Bader's, from critic2, and count the hole's own. They're only a rough guide to a shift, since a hole makes its atom's basin swell, and the border between two atoms of one element moves easily. So a species' gain of Bader electrons overstates what the hole draws from the slab, most of all where its atom is bonded to the surface. A bond here is a distance within about 0.4 Å of the sum of two covalent radii. For H that is 0.3 Å, so a line's fragment may be named without an H that bridges to the surface.", "scale": "The calculation gives only differences, so each functional is made to match one measured line of each element, which no shift depends on: Si 2p3/2 at 107.1 eV in SiH4 gas (our estimate from the 107.3 eV that Ozaki et al., 2016 give for Si 2p, which we take for the doublet's centre); N 1s at 405.52 eV in NH3 gas (as given by Jana and Herbert, 2023).", "known_errors": "Our lab check was on OH, water and small molecules on oxides, half of them on TiO₂. r²SCAN missed 14 measured shifts between two lines of one element in one sample by 0.30 eV on average, or 11% of their mean size (HSE06 by 0.31 eV and PBEsol by 0.29 eV), and by 1.1 at most, and had the right sign in 14 of the 14 of 0.2 eV or more. It missed 4 distances between lines of unlike elements by 0.34 eV on average, or 0.16% (HSE06 by 0.26 eV and PBEsol by 0.53 eV), and by 0.5 at most. That met our own marks. It had no case like this one, with such a species on this sort of substrate, so these values' errors may be larger. On the molecules by which we chose the PAW files, r²SCAN's shifts differed on average from those of all-electron PySCF, whose whole core relaxes, by 0.18 eV for Si (7%; 6 molecules; 0.11 eV in the final-state part alone) and 0.04 eV for N (1%; 8 molecules; 0.02 eV in the final-state part alone). In tests on a few insulators and semiconductors, a line moved by 0.03 eV on average and 0.16 at most with the holes twice as far apart, at the same coverage (21 holes, in PBEsol); by 0.03 eV on average and 0.10 at most with a thicker slab (9 holes, in PBEsol); by 0.01 eV on average and 0.08 at most with a finer k-mesh (15 holes, in PBEsol); by 0.03 eV on average and 0.13 at most with a cutoff of 600 eV and exact projectors (9 holes, in r²SCAN). Between our thin slabs of one compound, the distance of the substrate's own lines from each other varies by up to about 0.4 eV (0.7 in SrTiO₃). No shift of a surface species from a free molecule was checked against measurements, and such a one also has the error of the face's vacuum level. The lines are for this coverage, and include the field of the species in the other cells. In three PBEsol tests outside metals, a quarter of the coverage moved a line by 0.14 to 0.37 eV, or 14 to 27% of the species' change to the vacuum level. A line also depends on its structure: bonds 0.02 Å shorter moved one molecule's Hf 4f by 0.22 eV.", "doubts_on_the_structure": ["Each line's atom is described by its bonds in the structure that was used."], "substrate": {"about": "Its own lines are of a hole on one atom near the clean slab's middle, which is only 4 Å under its outermost atoms, moved by their initial-state shifts to the mean of that element's atoms there.", "binding_energy_eV": {"Si 2p3/2": {"r²SCAN": 104.67, "HSE06": 104.68, "PBEsol": 104.55}, "N 1s": {"r²SCAN": 400.42, "HSE06": 400.44, "PBEsol": 400.55}}, "standard_deviation_of_those_atoms'_levels_in_r²SCAN_eV": {"Si": 0.05, "N": 0.1}, "electronic_permittivity_in_the_slab's_middle_in_r²SCAN": 4.1, "change_of_the_vacuum_level_from_the_clean_face's_in_r²SCAN_eV": 0.33}, "lines": [{"line": "Si 2p3/2", "atom": "Si1", "which_is": "Si in H5N2Si, bonded to 2 H and N, and to N of the surface", "atoms_like_it_with_itself": 1, "bond_lengths_ang": {"H": [1.49, 1.49], "N": [1.73], "surface N": [1.7]}, "height_over_the_clean_face's_outermost_heavy_atom_ang": 1.6, "binding_energy_eV": {"r²SCAN": 105.22, "HSE06": 105.26, "PBEsol": 105.13}, "shifts": [{"from": "the substrate's own line", "eV": {"r²SCAN": 0.55, "HSE06": 0.58, "PBEsol": 0.58}, "initial-state_part_in_r²SCAN_eV": 0.01, "final-state_part_in_r²SCAN_eV": 0.54}, {"from": "free SiH2Cl2's Si bonded to 2 H and 2 Cl", "eV": {"r²SCAN": -3.62, "HSE06": -3.63, "PBEsol": -3.61}, "initial-state_part_in_r²SCAN_eV": -2.51, "final-state_part_in_r²SCAN_eV": -1.11}], "in_r²SCAN": {"bader_charge_without_and_with_the_hole_e": [2.87, 2.45], "species'_gain_of_bader_electrons_with_the_hole": 0.35, "correction_for_the_hole's_images_already_included_eV": 2.31}}, {"line": "N 1s", "atom": "N2", "which_is": "N in H5N2Si, bonded to H, N and Si", "atoms_like_it_with_itself": 1, "bond_lengths_ang": {"H": [1.01], "N": [1.44], "Si": [1.73]}, "hydrogen_bonds": ["accepted from N, 2.26 Å from the H"], "height_over_the_clean_face's_outermost_heavy_atom_ang": 2.2, "binding_energy_eV": {"r²SCAN": 403.51, "HSE06": 403.51, "PBEsol": 403.57}, "shifts": [{"from": "the substrate's own line", "eV": {"r²SCAN": 3.09, "HSE06": 3.08, "PBEsol": 3.01}, "initial-state_part_in_r²SCAN_eV": 1.98, "final-state_part_in_r²SCAN_eV": 1.11}, {"from": "free N2H4's N bonded to 2 H and N", "eV": {"r²SCAN": -2.45, "HSE06": -2.48, "PBEsol": -2.44}, "initial-state_part_in_r²SCAN_eV": -0.53, "final-state_part_in_r²SCAN_eV": -1.92}], "in_r²SCAN": {"bader_charge_without_and_with_the_hole_e": [-1.2, -1.06], "species'_gain_of_bader_electrons_with_the_hole": 0.14, "correction_for_the_hole's_images_already_included_eV": 2.41}}, {"line": "N 1s", "atom": "N3", "which_is": "N in H5N2Si, bonded to 2 H and N", "atoms_like_it_with_itself": 1, "bond_lengths_ang": {"H": [1.02, 1.02], "N": [1.44]}, "height_over_the_clean_face's_outermost_heavy_atom_ang": 2.4, "binding_energy_eV": {"r²SCAN": 404.16, "HSE06": 404.2, "PBEsol": 404.12}, "shifts": [{"from": "the substrate's own line", "eV": {"r²SCAN": 3.74, "HSE06": 3.76, "PBEsol": 3.57}, "initial-state_part_in_r²SCAN_eV": 2.25, "final-state_part_in_r²SCAN_eV": 1.49}, {"from": "free N2H4's N bonded to 2 H and N", "eV": {"r²SCAN": -1.79, "HSE06": -1.8, "PBEsol": -1.88}, "initial-state_part_in_r²SCAN_eV": -0.26, "final-state_part_in_r²SCAN_eV": -1.53}], "in_r²SCAN": {"bader_charge_without_and_with_the_hole_e": [-0.81, -0.9], "species'_gain_of_bader_electrons_with_the_hole": 0.11, "correction_for_the_hole's_images_already_included_eV": 2.41}}, {"line": "N 1s", "atom": "N4", "which_is": "surface N bonded to H and Si, and to Si of the species", "atoms_like_it_with_itself": 1, "bond_lengths_ang": {"H": [1.02], "Si": [1.73], "species Si": [1.7]}, "hydrogen_bonds": ["donated to N, 2.02 Å from the H"], "height_over_the_clean_face's_outermost_heavy_atom_ang": 0.0, "binding_energy_eV": {"r²SCAN": 401.49, "HSE06": 401.49, "PBEsol": 401.56}, "shifts": [{"from": "the substrate's own line", "eV": {"r²SCAN": 1.07, "HSE06": 1.06, "PBEsol": 1.01}, "initial-state_part_in_r²SCAN_eV": 0.59, "final-state_part_in_r²SCAN_eV": 0.48}], "in_r²SCAN": {"bader_charge_without_and_with_the_hole_e": [-2.03, -1.6], "correction_for_the_hole's_images_already_included_eV": 2.13}}], "agreement_of_the_functionals": {"shifts_whose_sign_they_agree_on": 7, "shifts_whose_sign_they_disagree_on": 0, "their_mean_span": "0.07 eV, or 3% of the shifts' mean size"}, "clean_face's_top_atoms'_binding_energies_in_r²SCAN_eV": ["N bonded to 2 H and Si, 0.0 Å deep: 402.16", "Si bonded to 4 N, 1.4 Å deep: 104.83", "N bonded to H and 2 Si, 1.5 Å deep: 400.95", "N bonded to 3 Si, 1.2 Å deep: 400.59", "Si bonded to 4 N, 2.9 Å deep: 104.71", "N bonded to 3 Si, 2.9 Å deep: 400.64"], "structure": {"about": "In Å, with z along the outward normal. The atoms with lines are numbered, and the rest of the species and the slab's nearest atoms follow.", "cell_ang": [[13.158, 0.0, 0.0], [-6.579, 11.395, 0.0], [0.0, 0.0, 22.0]], "atoms": ["Si1 0.00 0.00 0.00", "N2 -1.06 1.22 0.61", "N3 -2.47 0.98 0.77", "N4 -0.37 -0.49 -1.59", "H 1.34 0.63 0.18", "H -0.05 -1.25 0.81", "H -0.73 1.77 1.39", "H -2.63 -0.01 0.94", "H -2.93 1.23 -0.10", "H -0.53 -1.49 -1.71", "Si -0.80 0.39 -3.01", "H -1.66 2.91 -0.77", "H -2.83 1.29 -2.43", "H -3.55 -0.55 -1.49", "H 1.56 2.79 -0.76", "H 1.90 -0.01 -2.38", "N -2.17 3.23 -1.59", "N -0.13 1.97 -2.85", "N -2.49 0.60 -3.10", "H 0.65 -3.01 -2.44", "N -0.14 -2.91 -3.09", "N -0.38 -0.46 -4.47", "N -4.55 -0.71 -1.60", "H 3.77 0.24 -1.43", "H -2.80 3.99 -1.38", "H -4.96 -1.05 -0.75", "N 2.00 3.11 -1.61", "N 2.24 0.63 -3.09", "Si 0.34 -2.03 -4.47", "H 2.98 3.31 -1.46", "Si 1.57 2.20 -3.01"]}, "run_times": ["the ground state of a slab in VASP, in PBEsol and then r²SCAN and then HSE06, with its answer to a field (166 atoms): 1,439 s on 16 vCPUs (AMD EPYC).", "a core hole of a slab in VASP, in PBEsol and then r²SCAN and then HSE06, 4 runs (166 atoms): 946 to 1,370 s each on 16 vCPUs (AMD EPYC, Intel Xeon)."]}